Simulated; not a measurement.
{"formula": "Hf6NiGe2", "space_group": "P-62m", "property": "plasma frequency and Fermi velocity", "method": {"name": "r²SCAN", "program": "The DFT code and BoltzTraP2 26.3.1", "known_error": "In our tests on 28 metals, its plasma frequencies missed the measured ones by 13% in the median and were mostly too high, most of all in the magnets Fe and FeSn, at 1.7 and 2.6 times the measured."}, "notes": ["BoltzTraP2 interpolated the bands from 120 irreducible k-points. The sums over the Fermi surface are at 300 K, without spin–orbit coupling. The plasma frequency is Drude's, unscreened. All electrons are taken to have one mean free path λ, which isn't calculated. Correlations that make electrons heavier are left out."], "structure": {"cell": {"a": 7.476, "c": 3.521}, "sites": [["Hf", "3f", 0.4064, 0, 0], ["Hf", "3g", 0.7504, 0, 0.5], ["Ni", "1a", 0, 0, 0], ["Ge", "2d", "1/3", "2/3", 0.5]], "relaxed_in": "r²SCAN", "starting_structure": "a calculated one from the Alexandria database"}, "values": {"plasma_frequency_eV": 3.52, "rms_fermi_velocity_1e5_m_per_s": 3.52, "resistivity_times_mean_free_path_1e-16_ohm_m2": 14.4, "lowest_plasma_frequency_eV": 2.12, "highest_plasma_frequency_eV": 5.32, "resistivity_times_mean_free_path_along_best_axis_1e-16_ohm_m2": 6.45, "resistivity_times_mean_free_path_along_worst_axis_1e-16_ohm_m2": 37.6}, "ground_state": {"method": "r²SCAN", "program": "dft", "energy_above_hull_meV_per_atom": 31, "magnetic_order": "none"}, "notes_on_the_results": {"notes": ["The plasma frequency is 2.12 eV in the ab plane and 5.32 along c, with a root mean square of 3.52. On their own k-mesh, these sums have 0.72 states per eV and atom at the Fermi level.", "The resistivity times λ is 37.6 × 10⁻¹⁶ Ω m² in the ab plane and 6.45 along c, with a harmonic mean of 14.4."]}, "run_times": {"this_property": ["r²SCAN single point with band energies, 2 runs (9 atoms, 297 k-points): 36 s (bands at 56 k-points) and 41 s (bands at 120 k-points) on 4 vCPUs (AMD EPYC).", "r²SCAN single point with band energies (9 atoms, 297 k-points, bands at 320 k-points): 38 s on 16 vCPUs (AMD EPYC).", "BoltzTraP2, band interpolation and Boltzmann transport, 2 runs (9 atoms, 8 bands): 4 s (120 irreducible k-points) and 5 s (56 irreducible k-points) on 4 vCPUs (AMD EPYC).", "Together these used 16 vCPU-minutes."]}}